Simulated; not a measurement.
{"formula": "K3PaGe2O8", "space_group": "P-3m1", "property": "band gap", "method": {"name": "HSE06, without phonons or spin–orbit coupling, but for the values that name the coupling", "program": "dft", "known_error": "In our three tests on gaps that end in an empty f level, HSE06 without spin–orbit coupling lay 0 to 1.1 eV above the measured optical gap."}, "notes": ["The change that spin–orbit coupling makes to the gap is from HSE06 made self-consistent with it.", "The remaining notes are on the crystal's structure and ground state.", "Few compounds of Pa have been made, so a missing competing phase is likelier than usual."], "structure": {"cell": {"a": 5.866, "c": 7.638}, "sites": [["K", "1a", 0, 0, 0], ["K", "2d", "1/3", "2/3", 0.3056], ["Pa", "1b", 0, 0, 0.5], ["Ge", "2d", "1/3", "2/3", 0.7652], ["O", "2d", "1/3", "2/3", 0.9844], ["O", "6i", 0.1739, 0.8261, 0.6641]], "relaxed_in": "r²SCAN", "starting_structure": "a calculated one from the Alexandria database"}, "values": {"band_gap_eV": 4.21, "gap_type": "indirect", "valence_top_at": "K", "conduction_bottom_at": "A", "least_direct_gap_eV": 4.24, "least_direct_gap_at": "L", "band_gap_with_spin_orbit_eV": 4.15, "gap_type_with_spin_orbit": "indirect, but nearly direct", "least_direct_gap_with_spin_orbit_eV": 4.16}, "ground_state": {"method": "r²SCAN", "program": "dft", "energy_above_hull_meV_per_atom": 42, "band_gap_eV": 2.65, "band_gap_with_spin_orbit_eV": 2.59, "magnetic_order": "none"}, "run_times": {"this_property": ["HSE06 single point with band energies, 2 runs (14 atoms): 23 s (18 k-points, bands at 1 k-point) and 72 s (48 k-points, bands at 4 k-points) on 16 vCPUs (Intel Xeon).", "HSE06+SOC single point with band energies (14 atoms, 18 k-points, bands at 1 k-point): 2.5 min on 16 vCPUs (Intel Xeon).", "Together these used 66 vCPU-minutes."]}}